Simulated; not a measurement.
{"material": "amorphous HfAl₂O₅", "defect": "Mg in place of Al", "method": "These results are calculated by density functional theory, in the hybrid HSE06 unless a key names another functional. The film is modelled by 6 periodic cells, with no surface, which were chosen from 8 for a low energy and a wide gap. First the learned potential PET-MAD-S 1.6 quenched them from the melt at about 70 K/ps, with springs to keep hot anions from pairing. r²SCAN then aged each by keeping whichever of over 100 local disturbances lowered it, and r²SCAN+rVV10 relaxed it to zero stress. Plain r²SCAN then relaxed its atoms once more. Each site is a random Al atom of a cell. The film only relaxes about the defect, and isn't melted or annealed with it, so an impurity that was there during growth may be bonded otherwise. Our plane-wave PAW DFT code relaxed each charge at fixed volume and spin, first in r²SCAN (500 eV) from distorted starts and from the neighbouring charges' structures, and then in HSE06 (450 eV) from the best of those, at the k-point (¼, ¼, ¼), with Γ too for the band edges. Spin–orbit coupling and zero-point motion are left out. Charged cells have Kumagai and Oba's correction, and vertical levels that of Gake et al., both in our own code, with the film's dielectric constants from perturbation theory in r²SCAN, at Γ in one to three of its cells.", "known_error": "In our tests, mostly on vacancies, H and main-group guests in oxides and nitrides, a site's thermodynamic level in HSE06 moved by 0.05 eV in VASP at the same structures (root mean square), by 0.2 in a cell four times as large, and by 0.2 with 60% more starts, which moved a mean of six sites by 0.1. Most hardly moved, and a few by 1 eV or more. Those starts moved HSE06's vertical levels by 0.4 eV, and formation energies in both HSE06 and r²SCAN by 0.2, apart from two sites in Si₃N₄. Where we compared them, HSE06's gaps of such cells lay from about 1.5 eV under measured ones (SiO₂ and AlN) to about 1 over (Nb₂O₅), so whether a level near an edge is in a real film's gap isn't settled.", "check_against_measurements": "In HSE06, eleven vertical levels in amorphous oxides were 0.9 eV from measured absorption, photoemission and detrapping energies (root mean square), which misses our bar of 0.6, though an absorption also has the attraction that these leave out. The error in a change was 1.2 eV, against 2.1 for predicting none. HSE06's thermodynamic levels in two silicate glasses failed against redox potentials in melts: under 80% of pairs were in order, and changes were worse than predicting none. A melt compensates each charge and these cells don't, and the errors follow the defect's charge, by about 1 eV for each unit.", "definitions": "A level is the Fermi level at which two relaxed charges are equal in energy, whatever barrier lies between them. A vertical level keeps the atoms of its first charge, and has no attraction between electron and hole. Each method's edges are its own highest filled and lowest empty levels of the same cell with nothing added. They can be tail states, and they and the film's own traps can lie on the miscoordinated atoms that a fast quench leaves. U is the level at which a charge gains an electron less that at which it loses one. It is given only at sites where every carrier is on or beside the defect, and the spin on the Mg changes in both steps with no bond between anions made or broken, so its mean needn't be the difference of the mean levels. A carrier counts as spread if under about half of it lies in a sphere of 15 atoms' volume. So small a cell can't hold a shallow, hydrogen-like state. A state with no unpaired electron is spin-restricted. Each method has its own state of each charge, which is the lowest that it found, except that one with a spread carrier has to be 0.7 eV lower to count, and one with a carrier trapped elsewhere 0.5 eV. Charges that weren't tried can be lower, as the film itself can trap further carriers. A bond is any contact within 0.45 Å of the covalent radii's sum that no third atom bridges at over 80°. Formation energies have the Fermi level at the method's own valence edge, and exchange atoms with hcp Mg and fcc Al. They leave out what the glass itself gained, where undoing the defect shows a gain. If the Mg held all the change, its formal valence would be the charge plus 3. An atom's spin or share is that in its Voronoi cell.", "charges_tried": ["0", "−1"], "site": "6 of 6", "place_angstrom": [10.71, 4.69, 6.47], "bonds_of_the_Al_that_was_there_in_r2scan": "O at 1.78, O at 1.83, O at 1.85, O at 1.88, O at 1.93 Å", "the_host_cells_atoms_by_number_of_bonds_in_r2scan": {"Al": {"4": 12, "5": 16}, "Hf": {"5": 1, "6": 6, "7": 6, "8": 1}, "O": {"2": 1, "3": 59, "4": 10}}, "structure_before_relaxing_made_from_the_r2scan_host": {"lattice_angstrom": [[10.791, 0.1, -0.042], [0.098, 10.955, 0.252], [-0.041, 0.252, 10.757]], "positions_angstrom": {"Al1": [6.26, 1.24, 0.0], "Al2": [2.2, 8.17, 2.0], "Al3": [8.25, 2.68, 8.55], "Al4": [1.73, 4.39, 8.65], "Al5": [5.03, 7.85, 1.93], "Al6": [6.22, 3.87, 6.17], "Al7": [8.32, 8.06, 10.44], "Al8": [5.21, 2.36, 2.54], "Al9": [2.79, 6.66, 9.93], "Al10": [5.79, 10.55, 2.61], "Al11": [7.37, 8.32, 4.0], "Al12": [9.44, 3.88, 0.47], "Al13": [7.8, 1.38, 5.52], "Al14": [8.97, 5.98, 2.09], "Al15": [10.79, 7.15, 8.44], "Al16": [3.87, 10.4, 11.01], "Al17": [1.21, 5.73, 1.28], "Al18": [8.58, 11.52, 2.58], "Al19": [5.78, 8.23, 9.68], "Al20": [8.44, 5.61, 4.8], "Al21": [3.26, 4.06, 3.18], "Al22": [4.01, 8.1, 4.74], "Al23": [6.09, 8.08, 6.47], "Al24": [4.8, 5.66, 8.22], "Al25": [1.66, 9.48, 9.8], "Al26": [0.92, 7.46, 5.62], "Al27": [5.47, 5.59, 3.84], "Hf28": [10.23, 8.89, 2.64], "Hf29": [9.37, 9.44, 5.95], "Hf30": [7.17, 10.64, 8.34], "Hf31": [10.33, 0.57, 7.71], "Hf32": [10.05, 2.88, 3.55], "Hf33": [2.32, 0.38, 2.7], "Hf34": [3.43, 1.25, 8.37], "Hf35": [2.83, 5.14, 5.9], "Hf36": [5.97, 4.76, 0.58], "Hf37": [10.67, 1.09, 0.13], "Hf38": [4.91, 0.54, 5.57], "Hf39": [1.71, 1.91, 5.59], "Hf40": [2.41, 3.09, 0.57], "Hf41": [7.77, 5.65, 8.47], "O42": [0.86, 5.72, 5.5], "O43": [2.72, 6.77, 0.94], "O44": [7.21, 1.45, 9.35], "O45": [5.57, 7.2, 4.8], "O46": [9.09, 5.53, 6.43], "O47": [10.81, 8.14, 6.98], "O48": [5.6, 0.9, 3.52], "O49": [2.68, 7.49, 5.71], "O50": [5.9, 4.79, 9.34], "O51": [7.29, 10.73, 6.12], "O52": [8.58, 4.13, 9.64], "O53": [1.34, 9.62, 2.91], "O54": [8.56, 1.6, 7.09], "O55": [5.67, 6.25, 2.12], "O56": [6.11, 2.66, 1.03], "O57": [10.48, 11.08, 5.95], "O58": [9.45, 4.78, 3.56], "O59": [13.15, 9.38, 0.61], "O60": [-0.23, 8.3, 4.61], "O61": [5.24, 0.49, 7.6], "O62": [3.12, 10.33, 9.27], "O63": [6.23, 6.52, 7.42], "O64": [3.43, 2.3, 2.33], "O65": [1.74, 5.21, 10.32], "O66": [4.63, 0.95, 10.21], "O67": [6.18, 8.89, 2.85], "O68": [10.48, 3.11, 5.49], "O69": [4.88, 9.38, 5.66], "O70": [2.99, 0.43, 4.6], "O71": [7.94, 4.74, 1.31], "O72": [0.72, 7.22, 2.28], "O73": [6.04, 8.93, 8.05], "O74": [3.65, 8.19, 3.02], "O75": [0.9, 1.64, 3.52], "O76": [6.84, 4.92, 4.86], "O77": [8.54, 1.55, 3.9], "O78": [2.66, 2.94, 9.29], "O79": [6.27, 2.23, 5.59], "O80": [9.27, 2.2, 1.54], "O81": [0.21, 5.32, 8.19], "O82": [8.55, 9.76, 3.69], "O83": [9.18, 7.19, 9.13], "O84": [7.08, 11.22, 1.61], "O85": [5.12, 3.91, 3.25], "O86": [10.29, 5.37, 1.04], "O87": [3.62, 1.88, 6.47], "O88": [7.38, 3.86, 7.48], "O89": [9.89, 10.69, 1.68], "O90": [5.02, 8.71, 0.38], "O91": [1.57, 3.71, 6.96], "O92": [3.66, 5.63, 4.08], "O93": [1.4, 7.78, 9.37], "O94": [8.26, 6.88, 3.54], "O95": [2.59, 3.49, 4.71], "O96": [9.1, 9.95, 7.92], "O97": [0.3, 10.55, 9.79], "O98": [7.71, 8.2, 5.74], "O99": [4.42, 7.06, 9.39], "O100": [9.05, 7.74, 1.29], "O101": [0.27, 3.23, 10.95], "O102": [1.8, 1.01, 0.75], "O103": [1.81, 4.34, 2.19], "O104": [6.94, 6.92, 10.24], "O105": [2.96, 5.63, 8.12], "O106": [7.37, 9.47, 10.03], "O107": [9.83, 1.94, 9.12], "O108": [1.49, 0.99, 7.46], "O109": [4.17, 10.64, 2.01], "O110": [4.07, 4.28, 0.65], "O111": [4.7, 4.6, 6.67], "Mg112": [10.71, 4.69, 6.47]}}, "gap_in_hse06_ev": 5.51, "gap_in_r2scan_ev": 4.44, "levels": [{"charges": "0/−1", "above_valence_edge_in_hse06_ev": 1.13, "below_conduction_edge_in_hse06_ev": 4.38, "above_valence_edge_in_r2scan_ev": 0.39, "notes_on_hse06": ["Here a carrier lies mainly on the film's atoms beyond the defect's first neighbours at charge 0, in a trap that the film has anyway or that the defect made."]}], "states_in_hse06": [{"charge": "0", "unpaired_electrons": 1, "carriers": "some trapped elsewhere in the film", "lowest_of_the_charges_tried_at_fermi_levels": "below 1.13 eV", "formation_energy_in_r2scan_ev": 3.03, "bonds_of_the_added_Mg": "O at 1.93, O at 1.99, O at 2.02, O at 2.02, O at 2.07 Å", "atoms_with_most_spin": [{"atom": "O110", "spin": 0.82, "from_the_added_atom_angstrom": 6.4, "bonds": "Hf at 2.13, Hf at 2.17 Å"}, {"atom": "O56", "spin": 0.11, "from_the_added_atom_angstrom": 7.2, "bonds": "Al at 1.77, Al at 1.80, Hf at 2.20 Å"}], "unpaired_electrons_tried_in_either_method": [1], "starts": {"HSE06": 3, "r²SCAN": 9}, "largest_force_ev_per_angstrom": 0.012, "relaxed_positions_of_atoms_that_moved_over_0.15_angstrom": {"Hf36": [6.15, 4.9, 0.52], "O46": [8.94, 5.71, 6.51], "O56": [5.98, 2.75, 0.98], "O68": [10.5, 2.91, 5.49], "O81": [0.26, 5.33, 8.33]}}, {"charge": "−1", "unpaired_electrons": 0, "lowest_of_the_charges_tried_at_fermi_levels": "above 1.13 eV", "formation_energy_in_r2scan_ev": 3.42, "correction_included_in_hse06_ev": 0.11, "bonds_of_the_added_Mg": "O at 1.94, O at 1.97, O at 2.02, O at 2.02, O at 2.08 Å", "unpaired_electrons_tried_in_either_method": [0], "starts": {"HSE06": 1, "r²SCAN": 7}, "largest_force_ev_per_angstrom": 0.019, "relaxed_positions_of_atoms_that_moved_over_0.15_angstrom": {"O46": [8.91, 5.71, 6.53], "O68": [10.5, 2.9, 5.47]}}]}